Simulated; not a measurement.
{"formula": "Tl3Pm2HoSe6", "space_group": "C2/m", "property": "relaxed structure and formation energy", "method": {"name": "r²SCAN+rVV10", "program": "our DFT code"}, "notes": ["A learned potential took the relaxation's first steps, and DFT finished it. No distortion of lower symmetry was looked for, except any that an order of spins or orbitals brings, so the crystal may be unstable against one.", "The values with spin–orbit coupling rest on a further run, with no atom moved. All the others leave it out. In our tests on six compounds, our DFT code and VASP differed by 0.01 eV per atom on average in the coupling's effect on the formation energy.", "The hull is built from a list of measured and predicted phases of these elements, in the same method. Most of those were relaxed by a learned potential and then loosely by DFT, which in a few left the potential's cell as it was.", "The density takes Pm's mass number as 145.", "A label such as Tl1 counts that element's sites, in the structure's order.", "The formation energy is relative to hcp Tl, double hcp Pm, hcp Ho (taken without spin, though weak 5d moments would lower that metal by about 20 meV per atom in r²SCAN with 4f frozen) and trigonal Se.", "Our list of phases has no other structure of this formula, so none was compared.", "Pm and Ho are calculated as trivalent, with their 4f electrons held in the core, so those moments and levels are left out. Their PAW files are pslibrary's, regenerated with an added f projector that was set by agreement with VASP.", "Holding 4f in the core leaves false steps in formation energy from one lanthanide to the next. The energy above the hull mostly cancels these steps. A frozen 4f shell overstates the lanthanides' contraction. In our r²SCAN tests against measured cells, insulators' volumes were typically 2% too large with Pr or Nd and 1 to 2% too small with Dy to Tm, against 0.5% too large with Y, La or Lu.", "Promethium has no stable isotope, so this crystal is radioactive.", "The gap in r²SCAN+rVV10 is typically 20 to 30% too narrow, by our tests.", "Its values with spin–orbit coupling are our DFT code's without it, plus the changes that VASP finds in r²SCAN, since our DFT code can't add it with our PAW files that hold 4f electrons in the core."], "values": {"formation_energy_eV_per_atom": -1.595, "energy_above_hull_meV_per_atom": 2, "band_gap_eV": 1.37, "gap_is_direct": false, "least_direct_gap_eV": 1.96, "density_g_per_cm3": 7.27, "volume_Å3_per_atom": 29.34, "magnetic_order_without_4f_moments": "none", "formation_energy_with_spin_orbit_eV_per_atom": -1.561, "band_gap_with_spin_orbit_eV": 1.33, "least_direct_gap_with_spin_orbit_eV": 1.78, "dimensions_of_bonding": 3, "is_polar": false, "nearest_neighbours_Å": {"Ho–Se": 2.86, "Pm–Se": 2.93, "Tl–Se": 3.28}, "neighbours": {"Tl1": "6 Se (4 at 3.28 and 2 at 3.33 Å) [TlSe₆ octahedron, angles 77 to 103°]", "Tl2": "6 Se (4 at 3.28 and 2 at 3.33 Å) [TlSe₆ octahedron, angles 77 to 102°]", "Pm": "6 Se (4 at 2.93 and 2 at 2.94 Å) [PmSe₆ octahedron, angles 86 to 93°]", "Ho": "6 Se (4 at 2.86 and 2 at 2.87 Å) [HoSe₆ octahedron]", "Se1": "1 Ho at 2.87 Å, 2 Pm at 2.94 Å and 3 Tl (2 at 3.28 and 1 at 3.33 Å)", "Se2": "1 Ho at 2.86 Å, 2 Pm at 2.93 Å and 3 Tl (2 at 3.28 and 1 at 3.33 Å)"}, "lowest_mixture_of_other_formulas": [{"formula": "TlPmSe2", "space_group": "R-3m", "share_of_atoms": 0.667, "formation_energy_eV_per_atom": -1.593, "structure_is_by_analogy": true}, {"formula": "TlHoSe2", "space_group": "R-3m", "share_of_atoms": 0.333, "formation_energy_eV_per_atom": -1.606, "structure_is_from": "the Materials Project"}], "energy_above_that_mixture_meV_per_atom": 2}, "structure": {"cell": {"a": 7.277, "b": 12.599, "c": 8.053, "beta": 107.52}, "sites": [["Tl", "2a", 0, 0, 0], ["Tl", "4g", 0, 0.3314, 0], ["Pm", "4h", 0, 0.1665, 0.5], ["Ho", "2d", 0, 0.5, 0.5], ["Se", "4i", 0.2452, 0, 0.7111], ["Se", "8j", 0.232, 0.3375, 0.7087]], "relaxed_in": "r²SCAN+rVV10", "before_relaxation": {"source": "a calculated one from the Alexandria database", "space_group": "C2/m", "cell": {"a": 7.366, "b": 12.758, "c": 8.143, "beta": 107.54}, "sites": [["Tl", "2a", 0, 0, 0], ["Tl", "4g", 0, 0.3318, 0], ["Pm", "4h", 0, 0.1665, 0.5], ["Ho", "2d", 0, 0.5, 0.5], ["Se", "4i", 0.2438, 0, 0.7085], ["Se", "8j", 0.2318, 0.3371, 0.7068]]}}, "notes_on_the_results": {"notes": ["Through its 6 Se, each Tl shares edges with 6 Tl, 4 Pm and 2 Ho, and corners with 4 Pm and 2 Ho. Through its 6 Se, Pm shares edges with 6 Tl, 3 Pm and 3 Ho, and corners with 6 Tl. Through its 6 Se, Ho shares edges with 6 Tl and 6 Pm, and corners with 6 Tl.", "No moments survive from a start with parallel spins.", "The band gap is indirect, from the zone-boundary point k = (0, 0, 0.5) to the zone-boundary point k = (0.5, 0.5, −0.5). The least direct gap lies at the zone-boundary point k = (0, 0, 0.5). Here k is in the reciprocal axes of the conventional cell.", "In VASP's r²SCAN, the gap with spin–orbit coupling is 1.39 eV, against 1.43 eV without it."], "on_the_method": {"known_error": "On compounds with a large volume per atom in our tests, it missed measured formation enthalpies by 0.06 eV per atom and volumes by 1.7% on average. Its competing phases and elements may have used any of our builds. Put on one zero, their energies agreed within 0.13 meV per atom in nine of ten, but about one magnetic run in fifty ended in another state."}}, "run_times": {"relaxation_and_ground_state": ["The learned potential PET-OMat, first guess at the structure, which DFT may not use (12 atoms): 11 s on 4 vCPUs (AMD EPYC).", "Our DFT code, r²SCAN+rVV10 single point (12 atoms, 24 k-points, spin-polarised): 17 s on 4 vCPUs (Intel Xeon).", "Our DFT code, r²SCAN+rVV10 relaxation, 2 runs (12 atoms): 14 s (108 k-points, 3 steps) and 18 s (24 k-points, 6 steps) on 16 vCPUs (Intel Xeon).", "Our DFT code, r²SCAN+rVV10 single point with band energies, 2 runs (12 atoms, 24 k-points): 13 s (bands at 46 k-points) and 31 s (bands at 77 k-points) on 16 vCPUs (Intel Xeon).", "Our DFT code, r²SCAN+rVV10 single point with band energies (12 atoms, 24 k-points, bands at 17 k-points): 21 s on 4 vCPUs (Intel Xeon)."]}}